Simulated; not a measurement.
{"formula": "Ba4AsP2", "space_group": "I-42d", "property": "plasma frequency and Fermi velocity", "method": {"name": "r²SCAN+rVV10", "program": "The DFT code and BoltzTraP2 26.3.1", "known_error": "In our tests on 28 metals, its plasma frequencies missed the measured ones by 13% in the median and were mostly too high, most of all in the magnets Fe and FeSn, at 1.7 and 2.6 times the measured."}, "notes": ["BoltzTraP2 interpolated the bands from 349 irreducible k-points. The sums over the Fermi surface are at 300 K, without spin–orbit coupling. The plasma frequency is Drude's, unscreened. All electrons are taken to have one mean free path λ, which isn't calculated. Correlations that make electrons heavier are left out.", "These are the figures of the magnetic order that is given, and can change much with that order."], "caution": "The crystal's structure or ground state is in some doubt; see the notes after the results.", "structure": {"cell": {"a": 9.795, "c": 9.764}, "sites": [["Ba", "16e", 0.0715, 0.1776, 0.307], ["As", "4a", 0, 0, 0], ["P", "8d", 0.3744, 0.25, 0.125]], "relaxed_in": "r²SCAN+rVV10", "starting_structure": "a calculated one from the Alexandria database"}, "values": {"plasma_frequency_eV": 1.26, "rms_fermi_velocity_1e5_m_per_s": 1.42, "resistivity_times_mean_free_path_1e-16_ohm_m2": 52.6, "lowest_plasma_frequency_eV": 1.25, "highest_plasma_frequency_eV": 1.26, "resistivity_times_mean_free_path_along_best_axis_1e-16_ohm_m2": 51.7, "resistivity_times_mean_free_path_along_worst_axis_1e-16_ohm_m2": 53.1, "spin_polarisation_of_current_percent": -21}, "ground_state": {"method": "r²SCAN+rVV10", "program": "dft", "energy_above_hull_meV_per_atom": 62, "magnetic_order": "ferromagnetic", "kind_of_order_is_decided_in_this_method": false}, "notes_on_the_results": {"notes": ["The plasma frequency is 1.25 eV in the ab plane and 1.26 along c, with a root mean square of 1.26.", "The resistivity times λ is 53.1 × 10⁻¹⁶ Ω m² in the ab plane and 51.7 along c, with a harmonic mean of 52.6.", "The mean plasma frequency is 0.79 eV for the majority spin and 0.98 eV for the minority spin, which add in squares. In these sums the two spins have 0.23 and 0.77 states per eV and atom, with root-mean-square velocities of 1.85 and 1.26 × 10⁵ m/s. With one relaxation time, the current's spin polarisation is 21%, in favour of the minority spin.", "The remaining notes are on the crystal's structure and ground state.", "The magnetic order is undecided, since the lowest states are too close to rank with confidence. DFT often gives a metal weak moments that the real one lacks, so this one's may not be real."]}, "run_times": {"this_property": ["r²SCAN+rVV10 single point with band energies, 7 runs (14 atoms, 192 k-points, spin-polarised): from 31 s (bands at 27 k-points) to 2.8 min (bands at 320 k-points) on 16 vCPUs (AMD EPYC), summing to 11 min.", "BoltzTraP2, band interpolation and Boltzmann transport, 4 runs (14 atoms): from 3 s (15 bands, 27 irreducible k-points) to 6 s (15 bands, 349 irreducible k-points) on 4 vCPUs (AMD EPYC), summing to 15 s.", "Together these used 2.9 vCPU-hours."]}}